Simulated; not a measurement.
{"formula": "BaMn2(PO4)2", "space_group": "I4_1/acd", "property": "orbital make-up of the electronic states", "method": {"name": "r²SCAN+U (U = 1.7 eV on Mn), with Löwdin's projections of the states", "program": "our DFT code", "known_error": "In our tests on eleven compounds of Cr to Ni, VASP's U, which acts on other orbitals than our DFT code's, gave the d states 1 to 9 points more of the valence edge, in one made the lowest empty state another band's, and moved the d states' centre up by up to 0.4 eV and the anion's p down by up to 0.6 in the five where those were compared, while another choice of orbitals often changes a share by 10 to 60% of itself."}, "notes": ["Our DFT code projects the states on free atoms' orbitals, made orthogonal by Löwdin's method, and our own script averages over energy, so counts and shares are approximate.", "A shell's centre is the mean energy of the middle 80% of its filled states, over all its element's atoms, and its marks are the means around their 10% and 90% points. Its count includes its share of the bonds, so a formally empty shell has one too.", "What a shell has below the lowest energy that is counted, as in the 2s bands of N, O and F, is left out, so its count can be short.", "Energies are from the valence-band top, and states are counted down to −12 eV, or −17 for Ba 5p. A shell may have gaps between its marks, so its centre is a mean and needn't be a level. Weight in a distant band can pull a mark far out, and the centre too.", "The U lowers the filled states of the shell that it acts on and raises the empty ones, so these figures depend on its size.", "The shares of the highest filled and the lowest empty state are means over any states that are degenerate with them. Those within 0.3 eV can differ, since a flatter band nearby can outweigh that state.", "The empty d shell of Ba is projected on for the shares, and not for the counts.", "The d shell of Ba is wide enough to take in part of the neighbours' states, so its weight in the filled states can be too high.", "These states are calculated without spin–orbit coupling, which would split Ba 5p.", "The remaining notes are on the crystal's structure and ground state.", "In our tests on oxides of divalent Mn or Ni, the gap in r²SCAN with a U was mostly too narrow, by up to 1.8 eV.", "r²SCAN+U can choose the wrong magnetic order, or give one to a crystal that really has none."], "caution": "Some of these results are doubtful; see the notes after them.", "structure": {"origin_choice": 2, "cell": {"a": 12.261, "c": 8.467}, "sites": [["Ba", "8a", 0, 0.25, 0.375], ["Mn", "16f", 0.1713, 0.4213, 0.125], ["P", "16e", 0.0737, 0, 0.25], ["O", "32g", -0.0002, 0.0819, 0.1625], ["O", "32g", 0.1463, 0.0652, 0.3671]], "relaxed_in": "r²SCAN+U (U = 1.7 eV on Mn)", "starting_structure": "a calculated one from the Open Quantum Materials Database"}, "values": {"filled_shells": {"Ba 5p": {"electrons_per_atom": 5.9, "centre_eV": -11.22, "lower_mark_eV": -11.3, "upper_mark_eV": -9.7}, "Mn 3d": {"electrons_per_atom": 5.2, "centre_eV": -2.28, "lower_mark_eV": -5.0, "upper_mark_eV": -0.3}, "P 3p": {"electrons_per_atom": 1.0, "centre_eV": -6.02, "lower_mark_eV": -6.9, "upper_mark_eV": -3.3}, "O 2p": {"electrons_per_atom": 5.1, "centre_eV": -3.76, "lower_mark_eV": -7.2, "upper_mark_eV": -1.4}}, "shares_within_0.3_eV_of_the_valence_band_top_percent": {"Mn 3d": 50, "O 2p": 45, "P 3p": 1, "the rest": 4}, "shares_within_0.3_eV_of_the_conduction_band_bottom_percent": {"Mn 3d": 51, "O 2p": 4, "P 3p": 1, "the rest": 43}, "shares_of_the_highest_filled_state_percent": {"Mn 3d": 48, "O 2p": 47, "P 3p": 1, "the rest": 3}, "shares_of_the_lowest_empty_state_percent": {"Mn 3d": 28, "O 2p": 3, "P 3p": 1, "the rest": 68}}, "ground_state": {"method": "r²SCAN+U", "program": "our DFT code", "energy_above_hull_meV_per_atom": 0, "magnetic_order": "antiferromagnetic"}, "notes_on_the_results": {"notes": ["The highest energy at which Ba 5p holds most of the states is −10.99 eV, and the next band begins 1.50 eV above that.", "The rest of the states lies in shells that aren't named, such as most elements' outer s, or in no orbital, as between the atoms. At the conduction-band bottom it is so large that the named shells are a poor description. Most metals' empty p shells aren't projected on, so their neighbours' counts and shares take in part of that weight."]}, "run_times": {"this_property": ["Our DFT code, r²SCAN+U single point with density of states, 2 runs (52 atoms, 4×4×4 k-mesh, 8×8×8 k-mesh for the density of states, spin-polarised): 7.9 to 10 min each on 16 vCPUs (Intel Xeon).", "Of these, the runs added for the analysis of the shells (methods run: r²SCAN+U) used 2.7 vCPU-hours.", "Of these, the runs added for the analysis of the band edges (methods run: r²SCAN+U) used 2.1 vCPU-hours.", "A calculation may also rest on runs that weren't added for it."]}}